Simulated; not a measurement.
{"material": "amorphous Al₀.₅Si₀.₅N₁.₁₇ on monolayer MoTe₂", "family": "amorphous insulators on monolayer channels", "design": {"channel": "MoTe2", "host": "Al", "guest": "Si", "share": 0.5, "nitrogen": 1}, "what": "one periodic stack of amorphous Al₀.₅Si₀.₅N₁.₁₇ and monolayer MoTe₂, with two interfaces", "formula": "Al43Mo12H8N103Si43Te24", "method": "A stack is periodic, with one perfect trigonal prismatic sheet of 12 formula units between the two faces of a film of the insulator. The film was melted and quenched alone by the learned potential PET-MAD, with every mass set to 25 u, and four hydrogens on each face, which extra anions balance (two H₂O in an oxide). Restraints kept it within 21 Å, the anions apart, and each hydrogen on an anion near its face. That potential, with D3's dispersion, laid the sheet on the film and set the stack's height. Then r²SCAN+rVV10 relaxed its atoms for up to about eight steps at Γ, and r²SCAN at one other k-point lined up the sheet and the film's middle by the potentials at their atoms. The insulator's edges are medians over 5 cells of the glass alone, which PET-MAD quenched and r²SCAN relaxed. They are from PBE0 with 1/ε∞ of exact exchange, in one snapshot of PET-MAD's zero-point and 300 K vibrations. The sheet is cut from the 2H crystal, as r²SCAN+rVV10 relaxes that. Its edges are the free sheet's in HSE06, each moved as spin–orbit coupling moves r²SCAN's. The code is our DFT code, but for the crystal, the spin–orbit shifts and the glass's ε∞, which are VASP's. VASP is version 6.6.1, in our patched build r9 for the channel, and its unpatched build for the permittivity. Stacks and cells of the glass are tested by their structures, with limits of our own, and those that fail are left out of the means. A stack fails if its film flew apart in the melt, if its film is polarised, if it holds a molecule of N₂, or if it partly crystallised. A cell of the glass fails for either of the last two reasons, and also counts as partly crystallised if neighbouring cations' bond-order vectors q₆ overlap by over 0.5 on average. One with a bond between two anions is also run in r²SCAN on 2×2×2 k-points, and fails unless it has a gap of at least 0.5 eV there. Any that fail several tests are counted under only one. The method's own check against measurements was made without these tests. A film counts as polarised if its ions' formal charges, such as −2 for O, add up to a dipole of over 15 e Å, or if its potential varies by over 1 eV with depth. That potential is r²SCAN's at the atoms, less the bulk glass's, averaged over each of six layers 3 Å deep, and without the part that the two surfaces share in the median of this design's films.", "check_against_measurements": {"summary": "This method failed its check, against 20 barriers for holes by photoemission on MoS₂ and WS₂ of one or more layers. A change of insulator was 1.31 eV off (root mean square), where 0.5 was allowed and predicting no change gives 1.28. The values were 1.0 eV off, and the worst, one each of TiO₂ and ZnO, 2.5 eV. Three changes of channel on silica were 0.95 eV off, against 0.57. Six conduction edges by internal photoemission were from 0.4 eV too low to 1.4 eV too high. These figures are from before hydrogen was tethered to the anions in the melt. The channel's gap, which the barrier for electrons subtracts, is unchecked, as are the density, the permittivity and the bonds.", "properties": {}}, "caveats": ["A stack has a gap if r²SCAN gives it over 0.3 eV at its one k-point. The others are averaged in, and the mean is unsound if they are the majority.", "By our own rule, a cell is partly crystallised if its cations' strongest Bragg peak is over half a perfect crystal's. Glassy ones have 0.15 to 0.4 of it, and some lie between.", "The hybrid's gaps of these glasses can miss those of real films by about 2 eV either way. Silica's is 9.9 eV against a measured 8.9 (Afanas'ev and Stesmans, 2000).", "The quick quench leaves defects in some films, such as molecules of water, or silicon with under four anions."], "caution": "Some of these results are doubtful; see the notes after them.", "this_stack": {"electron_barrier_ev": 1.532, "hole_barrier_ev": 1.358, "r2scan_gap_at_one_k_point_ev": 0.106}, "mean_of_all_stacks": {"electron_barrier_ev": 1.534, "hole_barrier_ev": 1.356, "percent_with_a_gap": 75.0}, "stacks_in_the_mean": "8 of 16", "partly_crystallised": false, "strongest_bragg_peak_of_the_cations": 0.176, "closest_pair_across_without_hydrogen": {"atoms": "Te–Al", "angstrom": 3.09}, "hydrogens_on_no_anion": 0, "oxygens_with_two_or_more_hydrogens": 0, "silicons_with_under_four_anions": 2, "quench_ps": 14.7, "structure_from_learned_potential": {"lattice_angstrom": [[12.271, 0.0, 0.0], [-6.135, 10.627, 0.0], [0.0, 0.0, 26.862]], "sites_fractional": [["Mo", 0.1267, 0.6362, 0.0561], ["Te", 0.7929, 0.3041, 0.9863], ["Te", 0.7897, 0.2969, 0.1184], ["Mo", 0.2932, 0.9679, 0.0539], ["Te", 0.961, 0.6372, 0.9895], ["Te", 0.9591, 0.6349, 0.1232], ["Mo", 0.1257, 0.1357, 0.0551], ["Te", 0.7917, 0.7992, 0.9888], ["Te", 0.7947, 0.8056, 0.1237], ["Mo", 0.2931, 0.4693, 0.0563], ["Te", 0.9599, 0.1345, 0.9867], ["Te", 0.9586, 0.1359, 0.1209], ["Mo", 0.4595, 0.8027, 0.0552], ["Te", 0.1282, 0.4715, 0.9888], ["Te", 0.1233, 0.467, 0.1219], ["Mo", 0.4549, 0.2972, 0.0566], ["Te", 0.1243, 0.9676, 0.9882], ["Te", 0.1283, 0.9697, 0.1216], ["Mo", 0.6262, 0.6387, 0.058], ["Te", 0.2916, 0.3023, 0.9891], ["Te", 0.2907, 0.3006, 0.123], ["Mo", 0.793, 0.9683, 0.0542], ["Te", 0.4601, 0.6354, 0.9894], ["Te", 0.4583, 0.6374, 0.1234], ["Mo", 0.6236, 0.1332, 0.0516], ["Te", 0.2925, 0.7999, 0.9881], ["Te", 0.2936, 0.8035, 0.1222], ["Mo", 0.793, 0.469, 0.0554], ["Te", 0.4558, 0.1337, 0.9851], ["Te", 0.46, 0.1308, 0.1209], ["Mo", 0.9587, 0.8021, 0.0563], ["Te", 0.6194, 0.4684, 0.9934], ["Te", 0.6257, 0.4671, 0.123], ["Mo", 0.9595, 0.3016, 0.0532], ["Te", 0.6251, 0.965, 0.9862], ["Te", 0.6275, 0.9713, 0.1204], ["N", 0.8541, 0.4177, 0.782], ["Al", 0.5866, 0.9072, 0.8562], ["Si", 0.5706, 0.7885, 0.3139], ["Si", 0.1153, 0.0454, 0.3524], ["N", 0.2279, 0.9867, 0.3397], ["N", 0.6858, 0.6629, 0.8324], ["N", 0.8199, 0.084, 0.5119], ["N", 0.4286, 0.2286, 0.3292], ["N", 0.5128, 0.7494, 0.7009], ["Al", 0.0295, 0.9347, 0.5456], ["N", 0.209, 0.9754, 0.4739], ["Si", 0.3876, 0.0855, 0.3527], ["N", 0.7114, 0.246, 0.4569], ["Si", 0.7799, 0.4065, 0.4421], ["Al", 0.6882, 0.4113, 0.2398], ["N", 0.3629, 0.306, 0.5942], ["N", 0.9653, 0.3656, 0.5112], ["N", 0.4264, 0.6545, 0.333], ["N", 0.4087, 0.8702, 0.7603], ["N", 0.1779, 0.8528, 0.672], ["N", 0.4097, 0.8828, 0.6574], ["N", 0.3551, 0.1106, 0.6569], ["Si", 0.4061, 0.4451, 0.7397], ["Si", 0.632, 0.7008, 0.4667], ["N", 0.922, 0.8822, 0.7997], ["N", 0.0277, 0.3227, 0.3568], ["N", 0.2006, 0.0736, 0.5664], ["Al", 0.3927, 0.888, 0.2812], ["Al", 0.5328, 0.1037, 0.5703], ["N", 0.3892, 0.1204, 0.8155], ["N", 0.1405, 0.1781, 0.6451], ["N", 0.2202, 0.4296, 0.8701], ["N", 0.9685, 0.2726, 0.8443], ["N", 0.9714, 0.8842, 0.6878], ["Si", 0.7248, 0.5228, 0.6299], ["Al", 0.6521, 0.9679, 0.5144], ["Al", 0.9449, 0.748, 0.797], ["N", 0.9079, 0.9204, 0.5879], ["N", 0.0582, 0.5919, 0.5665], ["Al", 0.9708, 0.6067, 0.6187], ["Al", 0.1992, 0.6462, 0.5303], ["N", 0.0749, 0.4154, 0.7524], ["N", 0.0048, 0.7832, 0.5206], ["N", 0.6747, 0.7525, 0.2953], ["N", 0.6407, 0.4401, 0.8073], ["N", 0.8257, 0.4393, 0.5949], ["Al", 0.5276, 0.6974, 0.7693], ["N", 0.6293, 0.1914, 0.6265], ["N", 0.1982, 0.7346, 0.4732], ["N", 0.1234, 0.3188, 0.4493], ["Si", 0.6942, 0.6302, 0.3044], ["N", 0.848, 0.511, 0.4953], ["Si", 0.1073, 0.8966, 0.7175], ["N", 0.7529, 0.9633, 0.8585], ["Al", 0.5706, 0.633, 0.6738], ["Si", 0.6755, 0.5796, 0.7777], ["Al", 0.8202, 0.1182, 0.8339], ["Al", 0.7291, 0.0883, 0.6245], ["Si", 0.6241, 0.5194, 0.8636], ["N", 0.0327, 0.7357, 0.3279], ["Al", 0.4857, 0.0418, 0.7791], ["N", 0.9974, 0.7153, 0.4315], ["Al", 0.7389, 0.273, 0.7447], ["Si", 0.1085, 0.3674, 0.5099], ["N", 0.2449, 0.5206, 0.5109], ["Al", 0.8564, 0.5307, 0.7219], ["Al", 0.8336, 0.8159, 0.7326], ["N", 0.2056, 0.1471, 0.4041], ["Si", 0.2451, 0.2877, 0.433], ["N", 0.3517, 0.53, 0.7758], ["N", 0.3788, 0.7522, 0.5408], ["Si", 0.795, 0.3092, 0.2891], ["Si", 0.8547, 0.0057, 0.4659], ["Si", 0.3535, 0.7823, 0.8164], ["N", 0.5632, 0.5709, 0.74], ["N", 0.3875, 0.7077, 0.4246], ["Al", 0.8107, 0.4876, 0.8345], ["N", 0.112, 0.4018, 0.6419], ["Al", 0.3776, 0.568, 0.4529], ["Si", 0.2652, 0.1639, 0.6229], ["Al", 0.5219, 0.2006, 0.6762], ["Al", 0.3842, 0.8112, 0.47], ["Si", 0.1168, 0.8151, 0.4754], ["N", 0.1093, 0.2606, 0.5526], ["N", 0.4761, 0.4853, 0.8777], ["N", 0.7272, 0.4823, 0.8923], ["Al", 0.4396, 0.8694, 0.5913], ["N", 0.4736, 0.1291, 0.51], ["N", 0.8262, 0.0807, 0.4148], ["Al", 0.274, 0.5221, 0.654], ["N", 0.9032, 0.157, 0.615], ["Si", 0.3175, 0.9518, 0.6445], ["N", 0.7772, 0.1629, 0.3106], ["N", 0.756, 0.6696, 0.4651], ["N", 0.3271, 0.2732, 0.4798], ["N", 0.8039, 0.6573, 0.3594], ["N", 0.0885, 0.7793, 0.7608], ["N", 0.0084, 0.9183, 0.389], ["N", 0.15, 0.042, 0.7433], ["N", 0.7639, 0.5737, 0.2637], ["N", 0.2819, 0.8448, 0.8545], ["N", 0.789, 0.3392, 0.2267], ["Si", 0.8673, 0.8165, 0.6354], ["Al", 0.1344, 0.7288, 0.8226], ["Si", 0.6618, 0.9568, 0.416], ["Si", 0.3923, 0.6154, 0.544], ["N", 0.1415, 0.1783, 0.8249], ["Si", 0.3999, 0.792, 0.7058], ["Al", 0.3374, 0.1413, 0.448], ["N", 0.9256, 0.4547, 0.413], ["Si", 0.1871, 0.8362, 0.3157], ["N", 0.158, 0.5544, 0.3821], ["Si", 0.32, 0.6873, 0.3672], ["N", 0.5011, 0.6266, 0.5028], ["N", 0.6704, 0.4326, 0.4119], ["N", 0.2432, 0.8534, 0.255], ["N", 0.3766, 0.463, 0.6796], ["N", 0.6049, 0.991, 0.5751], ["Si", 0.4671, 0.5502, 0.3614], ["Al", 0.0701, 0.6086, 0.4272], ["Si", 0.0667, 0.258, 0.6174], ["N", 0.4683, 0.7397, 0.8353], ["N", 0.9823, 0.0102, 0.4914], ["N", 0.5447, 0.0258, 0.8431], ["Al", 0.8917, 0.591, 0.3054], ["N", 0.6939, 0.8668, 0.463], ["N", 0.2577, 0.6394, 0.7041], ["N", 0.811, 0.1863, 0.7732], ["N", 0.7319, 0.7869, 0.6699], ["Al", 0.1391, 0.705, 0.7075], ["N", 0.3018, 0.7999, 0.3383], ["N", 0.6981, 0.8351, 0.7619], ["N", 0.5481, 0.8917, 0.2706], ["Al", 0.0864, 0.0101, 0.444], ["N", 0.8413, 0.2841, 0.6871], ["Si", 0.9472, 0.3412, 0.79], ["N", 0.5898, 0.525, 0.6269], ["Si", 0.9252, 0.4684, 0.5401], ["N", 0.9192, 0.4534, 0.3091], ["N", 0.3917, 0.565, 0.6014], ["Al", 0.8471, 0.2243, 0.4732], ["Al", 0.3923, 0.0116, 0.862], ["Al", 0.0236, 0.049, 0.785], ["Al", 0.381, 0.5473, 0.8471], ["Si", 0.6956, 0.5832, 0.4082], ["Al", 0.3061, 0.0296, 0.5342], ["Al", 0.7663, 0.8404, 0.8248], ["Si", 0.6288, 0.0338, 0.3126], ["N", 0.5719, 0.6173, 0.4114], ["N", 0.3884, 0.3099, 0.7607], ["Si", 0.5526, 0.1261, 0.4574], ["Si", 0.5167, 0.2119, 0.284], ["N", 0.8565, 0.6679, 0.6257], ["N", 0.5675, 0.1924, 0.7415], ["Si", 0.2204, 0.5468, 0.7614], ["N", 0.5569, 0.5007, 0.3304], ["N", 0.612, 0.9202, 0.3566], ["N", 0.3587, 0.9627, 0.5817], ["N", 0.9501, 0.0954, 0.7331], ["Al", 0.5089, 0.2803, 0.7859], ["N", 0.4933, 0.0592, 0.3059], ["N", 0.7086, 0.0176, 0.6876], ["Al", 0.0147, 0.4202, 0.6873], ["N", 0.7168, 0.4183, 0.6793], ["Al", 0.2684, 0.1604, 0.7875], ["Al", 0.0507, 0.0665, 0.6916], ["Al", 0.9205, 0.1508, 0.3465], ["Si", 0.1536, 0.4067, 0.3941], ["N", 0.8201, 0.6488, 0.7498], ["Si", 0.8413, 0.1333, 0.7162], ["Si", 0.4291, 0.4481, 0.6205], ["N", 0.2144, 0.6418, 0.8051], ["Si", 0.9588, 0.7677, 0.3756], ["Si", 0.1161, 0.2893, 0.8464], ["Si", 0.8853, 0.6657, 0.4857], ["N", 0.5586, 0.9798, 0.4589], ["N", 0.3172, 0.4394, 0.3972], ["Si", 0.7637, 0.3301, 0.6417], ["Al", 0.5785, 0.3669, 0.3524], ["N", 0.4473, 0.1108, 0.4117], ["Al", 0.2533, 0.243, 0.5406], ["N", 0.9646, 0.6492, 0.8454], ["Si", 0.6696, 0.869, 0.7023], ["N", 0.0274, 0.0974, 0.3261], ["N", 0.5253, 0.2756, 0.2269], ["N", 0.6643, 0.3192, 0.3057], ["Si", 0.9905, 0.4389, 0.359], ["N", 0.996, 0.5657, 0.6838], ["Al", 0.9242, 0.073, 0.5615], ["H", 0.8767, 0.3857, 0.2119], ["H", 0.4477, 0.2737, 0.2133], ["H", 0.2224, 0.8999, 0.2292], ["H", 0.5793, 0.8919, 0.2355], ["H", 0.7759, 0.5265, 0.9233], ["H", 0.1694, 0.4695, 0.882], ["H", 0.418, 0.4039, 0.8957], ["H", 0.9571, 0.6698, 0.8815]]}, "structure_after_r2scan": {"lattice_angstrom": [[12.271, 0.0, 0.0], [-6.135, 10.627, 0.0], [0.0, 0.0, 26.862]], "sites_fractional": [["Mo", 0.0772, 0.5813, 0.0552], ["Te", 0.7423, 0.2439, 0.9812], ["Te", 0.7318, 0.2329, 0.1195], ["Mo", 0.2456, 0.904, 0.0499], ["Te", 0.9141, 0.5748, 0.9883], ["Te", 0.9045, 0.5738, 0.1211], ["Mo", 0.0729, 0.0824, 0.0517], ["Te", 0.7402, 0.739, 0.982], ["Te", 0.7395, 0.7435, 0.1203], ["Mo", 0.2463, 0.4061, 0.0532], ["Te", 0.9092, 0.0771, 0.9822], ["Te", 0.9043, 0.0719, 0.1198], ["Mo", 0.3966, 0.7335, 0.0516], ["Te", 0.0724, 0.4074, 0.9901], ["Te", 0.0705, 0.4027, 0.118], ["Mo", 0.3933, 0.2282, 0.0514], ["Te", 0.0705, 0.9068, 0.9871], ["Te", 0.0745, 0.9081, 0.1155], ["Mo", 0.5725, 0.5858, 0.0517], ["Te", 0.2374, 0.242, 0.9832], ["Te", 0.2388, 0.2384, 0.1211], ["Mo", 0.7498, 0.9075, 0.0494], ["Te", 0.4025, 0.5738, 0.9845], ["Te", 0.4063, 0.5763, 0.1208], ["Mo", 0.5719, 0.0811, 0.0472], ["Te", 0.2356, 0.7344, 0.9831], ["Te", 0.2428, 0.7444, 0.1216], ["Mo", 0.746, 0.4035, 0.0525], ["Te", 0.4014, 0.0709, 0.9799], ["Te", 0.4068, 0.0702, 0.1177], ["Mo", 0.8982, 0.7349, 0.0524], ["Te", 0.5682, 0.4046, 0.9907], ["Te", 0.5709, 0.4083, 0.1144], ["Mo", 0.8956, 0.2312, 0.0518], ["Te", 0.5716, 0.9034, 0.9848], ["Te", 0.5753, 0.9101, 0.1126], ["N", 0.8593, 0.4306, 0.7835], ["Al", 0.5892, 0.915, 0.8644], ["Si", 0.5844, 0.7988, 0.314], ["Si", 0.1281, 0.0575, 0.3515], ["N", 0.2419, 0.9987, 0.3391], ["N", 0.6871, 0.6744, 0.8322], ["N", 0.8317, 0.0942, 0.5125], ["N", 0.4458, 0.2394, 0.3283], ["N", 0.5203, 0.7621, 0.7023], ["Al", 0.0402, 0.9461, 0.5456], ["N", 0.22, 0.9865, 0.4746], ["Si", 0.4012, 0.0963, 0.3524], ["N", 0.724, 0.256, 0.4559], ["Si", 0.7931, 0.4174, 0.4417], ["Al", 0.7038, 0.4202, 0.2396], ["N", 0.3712, 0.3175, 0.596], ["N", 0.9784, 0.3753, 0.5087], ["N", 0.4399, 0.6652, 0.3333], ["N", 0.4176, 0.8837, 0.762], ["N", 0.1862, 0.8656, 0.6741], ["N", 0.4172, 0.8942, 0.6582], ["N", 0.3621, 0.1196, 0.6578], ["Si", 0.4113, 0.4573, 0.7416], ["Si", 0.6442, 0.7108, 0.467], ["N", 0.9277, 0.8937, 0.801], ["N", 0.0425, 0.3344, 0.3568], ["N", 0.2109, 0.0853, 0.5674], ["Al", 0.4073, 0.8989, 0.2815], ["Al", 0.5435, 0.1139, 0.5705], ["N", 0.3986, 0.1341, 0.8178], ["N", 0.1486, 0.1887, 0.6465], ["N", 0.2198, 0.4413, 0.8706], ["N", 0.9672, 0.2809, 0.8465], ["N", 0.9794, 0.8974, 0.6889], ["Si", 0.7276, 0.5415, 0.6358], ["Al", 0.6635, 0.9787, 0.5147], ["Al", 0.9518, 0.7607, 0.7984], ["N", 0.9184, 0.9323, 0.5882], ["N", 0.0701, 0.603, 0.566], ["Al", 0.9755, 0.6097, 0.6183], ["Al", 0.2106, 0.6574, 0.5297], ["N", 0.0797, 0.4273, 0.7549], ["N", 0.0157, 0.7938, 0.5213], ["N", 0.6875, 0.7619, 0.2948], ["N", 0.646, 0.4524, 0.8077], ["N", 0.8464, 0.4416, 0.5946], ["Al", 0.5362, 0.7101, 0.772], ["N", 0.6384, 0.202, 0.6274], ["N", 0.212, 0.7476, 0.4727], ["N", 0.1383, 0.3299, 0.4493], ["Si", 0.709, 0.6408, 0.3044], ["N", 0.8597, 0.5197, 0.4954], ["Si", 0.1153, 0.9101, 0.7193], ["N", 0.7563, 0.9727, 0.8615], ["Al", 0.5731, 0.6461, 0.6758], ["Si", 0.682, 0.5916, 0.778], ["Al", 0.809, 0.1278, 0.8374], ["Al", 0.7386, 0.0986, 0.6249], ["Si", 0.6241, 0.5303, 0.8631], ["N", 0.0467, 0.7472, 0.3281], ["Al", 0.4935, 0.0545, 0.7825], ["N", 0.0088, 0.7257, 0.4323], ["Al", 0.745, 0.2855, 0.7457], ["Si", 0.1208, 0.3777, 0.5093], ["N", 0.2571, 0.5318, 0.5101], ["Al", 0.8661, 0.5431, 0.7238], ["Al", 0.8407, 0.828, 0.7337], ["N", 0.219, 0.1581, 0.404], ["Si", 0.2592, 0.2983, 0.4333], ["N", 0.3574, 0.5433, 0.7775], ["N", 0.3896, 0.7635, 0.5411], ["Si", 0.813, 0.3207, 0.2872], ["Si", 0.867, 0.0163, 0.4665], ["Si", 0.3612, 0.7953, 0.8177], ["N", 0.5689, 0.5826, 0.7409], ["N", 0.402, 0.7204, 0.4248], ["Al", 0.8153, 0.5009, 0.8367], ["N", 0.1193, 0.4122, 0.6438], ["Al", 0.39, 0.5797, 0.4528], ["Si", 0.2734, 0.1743, 0.6242], ["Al", 0.5271, 0.2006, 0.6771], ["Al", 0.3973, 0.8242, 0.4698], ["Si", 0.1283, 0.826, 0.4761], ["N", 0.1197, 0.2718, 0.5533], ["N", 0.4762, 0.4946, 0.8772], ["N", 0.7263, 0.4964, 0.8932], ["Al", 0.4486, 0.88, 0.5919], ["N", 0.4852, 0.139, 0.5101], ["N", 0.84, 0.093, 0.4157], ["Al", 0.2798, 0.5353, 0.6551], ["N", 0.9127, 0.1686, 0.6154], ["Si", 0.324, 0.9615, 0.6448], ["N", 0.793, 0.1735, 0.3092], ["N", 0.7673, 0.6784, 0.4656], ["N", 0.338, 0.2812, 0.4809], ["N", 0.8173, 0.6693, 0.3595], ["N", 0.0956, 0.7918, 0.7625], ["N", 0.0221, 0.9302, 0.3891], ["N", 0.1562, 0.0548, 0.7454], ["N", 0.7775, 0.5829, 0.2639], ["N", 0.2932, 0.8611, 0.8555], ["N", 0.8087, 0.3536, 0.2246], ["Si", 0.8765, 0.8291, 0.6361], ["Al", 0.1429, 0.7442, 0.8248], ["Si", 0.6749, 0.9678, 0.4163], ["Si", 0.4028, 0.6266, 0.5441], ["N", 0.1454, 0.1904, 0.8266], ["Si", 0.408, 0.8054, 0.7073], ["Al", 0.3489, 0.1504, 0.4479], ["N", 0.9378, 0.4678, 0.4117], ["Si", 0.2013, 0.8484, 0.3156], ["N", 0.1722, 0.5656, 0.3824], ["Si", 0.3343, 0.6989, 0.3675], ["N", 0.513, 0.6374, 0.5035], ["N", 0.6827, 0.4426, 0.4114], ["N", 0.2586, 0.8656, 0.2548], ["N", 0.382, 0.4767, 0.6814], ["N", 0.6146, 0.0018, 0.5755], ["Si", 0.4813, 0.5613, 0.3613], ["Al", 0.0825, 0.6204, 0.4267], ["Si", 0.0761, 0.2696, 0.6185], ["N", 0.473, 0.7512, 0.8379], ["N", 0.9955, 0.0219, 0.4916], ["N", 0.5585, 0.0416, 0.8464], ["Al", 0.9074, 0.602, 0.3047], ["N", 0.7067, 0.8777, 0.4632], ["N", 0.2648, 0.6526, 0.7056], ["N", 0.8142, 0.1974, 0.7749], ["N", 0.7396, 0.7988, 0.6706], ["Al", 0.1454, 0.7168, 0.7087], ["N", 0.3152, 0.8104, 0.3382], ["N", 0.7062, 0.8479, 0.7629], ["N", 0.563, 0.9021, 0.2704], ["Al", 0.0988, 0.0217, 0.4437], ["N", 0.8481, 0.2948, 0.689], ["Si", 0.9506, 0.3515, 0.7921], ["N", 0.5935, 0.5402, 0.6294], ["Si", 0.9387, 0.4759, 0.5394], ["N", 0.9361, 0.4652, 0.3079], ["N", 0.3955, 0.5747, 0.6019], ["Al", 0.8587, 0.2315, 0.471], ["Al", 0.4039, 0.0285, 0.8665], ["Al", 0.0282, 0.0613, 0.7866], ["Al", 0.3818, 0.5597, 0.8488], ["Si", 0.7083, 0.5936, 0.408], ["Al", 0.3169, 0.0422, 0.5347], ["Al", 0.7719, 0.8536, 0.8263], ["Si", 0.6446, 0.0445, 0.3124], ["N", 0.5855, 0.6293, 0.4114], ["N", 0.3934, 0.3217, 0.7626], ["Si", 0.5651, 0.137, 0.4573], ["Si", 0.5331, 0.22, 0.2833], ["N", 0.864, 0.6782, 0.6267], ["N", 0.5739, 0.2034, 0.7428], ["Si", 0.2258, 0.5593, 0.7631], ["N", 0.5713, 0.5117, 0.3307], ["N", 0.6271, 0.9309, 0.3566], ["N", 0.3675, 0.9736, 0.5823], ["N", 0.957, 0.1096, 0.7344], ["Al", 0.5147, 0.292, 0.7864], ["N", 0.5086, 0.0689, 0.3067], ["N", 0.7163, 0.0299, 0.6885], ["Al", 0.0206, 0.4298, 0.6889], ["N", 0.7293, 0.4339, 0.6793], ["Al", 0.2743, 0.1727, 0.7903], ["Al", 0.0573, 0.0794, 0.6934], ["Al", 0.9397, 0.1627, 0.3441], ["Si", 0.1674, 0.4179, 0.394], ["N", 0.8273, 0.6609, 0.7508], ["Si", 0.8465, 0.1458, 0.7182], ["Si", 0.4329, 0.4594, 0.6223], ["N", 0.2211, 0.6566, 0.8062], ["Si", 0.9725, 0.7795, 0.3758], ["Si", 0.1154, 0.2988, 0.8482], ["Si", 0.8973, 0.6749, 0.4862], ["N", 0.5705, 0.9902, 0.4591], ["N", 0.3316, 0.4507, 0.3974], ["Si", 0.7734, 0.3417, 0.642], ["Al", 0.5943, 0.378, 0.3513], ["N", 0.4582, 0.1195, 0.4119], ["Al", 0.2637, 0.2537, 0.5415], ["N", 0.9712, 0.6625, 0.8473], ["Si", 0.6775, 0.8816, 0.7037], ["N", 0.0456, 0.1109, 0.3225], ["N", 0.5425, 0.2803, 0.2255], ["N", 0.6809, 0.3294, 0.3044], ["Si", 0.0045, 0.4501, 0.3587], ["N", 0.0041, 0.5765, 0.6849], ["Al", 0.9364, 0.0867, 0.5619], ["H", 0.8959, 0.4019, 0.2096], ["H", 0.4646, 0.2727, 0.2096], ["H", 0.2392, 0.9148, 0.2297], ["H", 0.5934, 0.9007, 0.2353], ["H", 0.7662, 0.538, 0.9257], ["H", 0.1694, 0.4785, 0.8855], ["H", 0.4191, 0.4123, 0.895], ["H", 0.9624, 0.6831, 0.8833]]}, "definitions": "The barrier for holes is the channel's valence edge less the insulator's, and that for electrons is the insulator's conduction edge less the channel's. By our own rule, the glass's valence edge passes over one filled level for every 20 anions, which in oxides usually puts it 0.2 to 0.7 eV under the highest, and with nitrogen can put it further. Its conduction edge passes over up to as many empty levels that are spread over fewer than ten atoms.", "notes_on_the_results": {"caveats": ["The barriers rest on the dipoles of the film's faces, which the potential and the assumed amount of hydrogen set, and the standard errors leave that out. The potential feels no long-range field, and nothing keeps a film unpolarised. So a stack's barriers are for the film's middle, between faces whose own can differ by up to 1 eV in the stacks that count. An insulator that is grown on a sheet may meet it quite differently, and its screening of the sheet's gap isn't included."]}, "run_times": ["r²SCAN and HSE06 on the channel in our DFT code, 2 runs (3 to 12 atoms): 17 to 235 s each on 16 vCPUs (AMD EPYC, Intel Xeon).", "melt, quench and vibrations of the glass with PET-MAD, 6 runs (130 atoms): 1,259 to 3,785 s each on 4 vCPUs (AMD EPYC, Intel Xeon).", "r²SCAN relaxation of the glass in our DFT code, 5 runs (130 atoms): 117 to 394 s each on 16 vCPUs (AMD EPYC, Intel Xeon).", "levels of the glass in our DFT code, once with HSE06 and twice with dielectric-dependent PBE0, 5 runs (130 atoms): 137 to 277 s each on 16 vCPUs (AMD EPYC, Intel Xeon).", "r²SCAN relaxation of the glass in our DFT code, with no result: 255 s on 16 vCPUs (Intel Xeon).", "melt and quench of the film with PET-MAD, 16 runs (197 atoms): 2,802 to 4,890 s each on 4 vCPUs (AMD EPYC).", "relaxation of the sheet on the film with PET-MAD and D3, 16 runs (233 atoms): 451 to 1,094 s each on 4 vCPUs (AMD EPYC).", "r²SCAN+rVV10 relaxation of the stack in our DFT code, 16 runs (233 atoms): 116 to 344 s each on 16 vCPUs (AMD EPYC, Intel Xeon)."]}